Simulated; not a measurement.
{"formula": "Ca3AlN3", "space_group": "P2_1/c", "property": "point defect", "of": {"defect": "Al vacancy"}, "method": {"name": "HSE06 supercell at one k-point, with the atoms held where r²SCAN left them after a search in PBEsol, and corrected for its size", "program": "VASP 6.6.1, with our DFT code for the band gap and the permittivities, and pydefect 0.10.1 for the correction"}, "notes": ["Charges from +3 to −3 were calculated, in a supercell of 112 atoms whose images lie 12.2 Å apart. There, at one mean-value k-point, away from Γ, VASP relaxed 54 defect structures with PBEsol, and then, with r²SCAN, the best at each charge that the defect held. A relaxation stops, often at its first step in the second functional, once it is predicted to gain under 4 meV more in the first or 8 meV in the second, and that gain is counted. One that runs out of steps may have up to 50 meV left. The size correction (after Kumagai and Oba) uses a static permittivity of 15 to 22 by axis.", "At a charge of −1 or above, the vacancy's holes can bond the anions around it in many ways. So further starting structures brought those anions together, or moved one towards the empty site. The most promising new structures, if any, were also relaxed in r²SCAN, and count where it finds them clearly lower. A still lower one isn't ruled out.", "Only the nearest neighbours are listed, so longer bonds may be left out.", "The remaining notes are on the crystal's structure and ground state.", "The gap in r²SCAN is typically 20 to 30% too narrow, by our tests."], "caution": "Some of these results are doubtful; see the notes after them.", "structure": {"cell": {"a": 6.854, "b": 6.099, "c": 9.761, "beta": 93.83}, "sites": [["Ca", "4e", 0.076, 0.1419, 0.1495], ["Ca", "4e", 0.3529, 0.7175, 0.8047], ["Ca", "4e", 0.3729, 0.2069, 0.9238], ["Al", "4e", 0.1601, 0.5904, 0.0601], ["N", "4e", 0.1033, 0.0389, 0.3823], ["N", "4e", 0.2585, 0.6242, 0.5288], ["N", "4e", 0.3397, 0.0685, 0.6762]], "relaxed_in": "r²SCAN", "starting_structure": "a calculated one from the Materials Project"}, "values": {"host_band_gap_eV": 3.64, "stable_charges": [3, 0, -3], "further_charges_may_be_stable": true, "transition_levels": [{"charges": "+3/0", "above_valence_band_eV": 1.28, "below_conduction_band_eV": 2.36}, {"charges": "0/-3", "above_valence_band_eV": 1.69, "below_conduction_band_eV": 1.95}]}, "ground_state": {"method": "r²SCAN", "program": "our DFT code", "energy_above_hull_meV_per_atom": 0, "magnetic_order": "none"}, "notes_on_the_results": {"notes": ["VASP then ran HSE06 on seven of the defect's structures and on the perfect cell, with the atoms held. Those are the states that were stable in r²SCAN or might become so, and the hybrid hasn't tested any other charge. The valence-band top is the perfect cell's highest level, moved by r²SCAN's step from its k-point to the true top, and the gap of 3.6 eV is HSE06's by our DFT code.", "As the Fermi level rises through the gap, the defect's charge goes from +3 to 0, then −3. (+3/0) lies 1.28 eV above the valence-band top and 2.36 eV below the conduction-band bottom. It takes more than one electron at once (negative U), and there the charge +2 lies 0.02 eV higher and +1 lies 0.15 eV higher. (0/−3) lies 1.69 eV above the valence-band top and 1.95 eV below the conduction-band bottom. It takes more than one electron at once (negative U), and there the charge −1 lies 0.55 eV higher and −2 lies 0.19 eV higher.", "Counting from the valence-band top, the study from r²SCAN's energies, in the same gap, has (+3/+1) at 1.19 eV; (+1/0) at 1.26 eV; (0/−3) at 1.64 eV.", "At a charge of −3, its 4 nearest N (at first 1.88 to 1.95 Å away) move by 0.2 to 0.4 Å outwards. At a charge of 0, with one unpaired electron and 80% of the atoms' spin on two N, one N atom nearby moves 2.3 Å, into the empty site, and then has 1 N at 1.31 Å. At a charge of +3, one N atom nearby moves 1.8 Å, into the empty site, and then has 2 N at 1.32 to 1.35 Å.", "At a charge of 0, HSE06 leaves a force of 1.2 eV/Å, net of any in the perfect cell, on an atom, so that state might gain up to some tenths of an eV by relaxing.", "The study in r²SCAN has these doubts, which the hybrid hasn't tested. With the Fermi level at the conduction-band bottom, Ca on Al's site and a distant vacancy of Ca together cost 0.6 eV less, so there this vacancy may turn into such a pair. With the Fermi level at the valence-band top, N on Al's site and a distant vacancy of N together cost 0.5 eV less, so there this vacancy may turn into such a pair.", "HSE06 often makes so wide a gap too narrow, by a few tenths of an eV or, in the widest, by over 2 eV, so levels may lie further from one edge or both than is given, and one just inside the true gap may be missed."], "on_the_method": {"known_error": "This sort of defect wasn't checked systematically, but donors' levels deeper than 0.1 eV were 0.3 eV from measured ones on average, and anion vacancies' 0.5 eV."}}, "run_times": {"this_property": ["Our DFT code, r²SCAN single point (28 atoms, 24 k-points): 16 s on 4 vCPUs (AMD EPYC).", "Our DFT code, HSE06 single point with band energies (28 atoms, 18 k-points, bands at 6 k-points): 2.1 min on 16 vCPUs (AMD EPYC).", "Our DFT code, r²SCAN single point with band energies (28 atoms, 48 k-points, bands at 4 k-points): 11 s on 16 vCPUs (AMD EPYC).", "Our DFT code, r²SCAN DFPT Γ-point phonons, permittivity and Born charges with their ground state (28 atoms, 24 k-points, further k-points of its own for the field's response): 81 s on 16 vCPUs (AMD EPYC).", "pydefect, finite-size charge corrections, 70 runs: 2 to 4 s each on 4 vCPUs, summing to 2.6 min.", "Its runs, timed or not, include those on the perfect crystal, and the semilocal search for the defect's structures."]}}